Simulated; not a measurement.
{"formula": "NiPdAs", "space_group": "P4/nmm", "property": "Bader charges", "method": {"name": "r²SCAN, with Bader's analysis of the density", "program": "our DFT code", "known_error": "In our tests on over 100 crystals, our DFT code's and VASP's mean charges of an element differed by 0.01 e in the median, and by about 0.3 e at most, in perchlorates, where our DFT code's match a calculation with all the electrons."}, "notes": ["A Bader charge is not an oxidation state: in a salt it's usually smaller, and in an alloy it also counts how the atoms share the space.", "Our own script averages the atoms' charges, and gives any maximum of the density on a bond between two like atoms of a non-metal or metalloid to those atoms.", "Electrons between the atoms, as in an electride, count as an atom's unless the density has a maximum there."], "caution": "The crystal's structure or ground state is in some doubt; see the notes after the results.", "structure": {"origin_choice": 2, "cell": {"a": 3.729, "c": 6.072}, "sites": [["Ni", "2a", 0.75, 0.25, 0], ["Pd", "2c", 0.25, 0.25, 0.3559], ["As", "2c", 0.25, 0.25, 0.7598]], "relaxed_in": "r²SCAN", "starting_structure": "a calculated one from the Alexandria database"}, "values": {"mean_charges_e": {"Ni": 0.14, "Pd": -0.02, "As": -0.12}, "mean_basin_volumes_Å3": {"Ni": 10.6, "Pd": 16.4, "As": 15.2}}, "ground_state": {"method": "r²SCAN", "program": "our DFT code", "energy_above_hull_meV_per_atom": 26, "magnetic_order": "none"}, "notes_on_the_results": {"notes": ["The remaining notes are on the crystal's structure and ground state.", "The crystal lies 26 meV per atom above another structure of this formula, one built by analogy with a form of NiPdTe, in space group Pnma."]}, "run_times": {"this_property": ["Our DFT code, r²SCAN single point with Bader charges (6 atoms, 1,000 k-points): 22 s on 4 vCPUs (Intel Xeon)."]}}